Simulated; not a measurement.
{"formula": "CuInGeSe4", "space_group": "I-4", "property": "Seebeck coefficient against doping and temperature", "of": {"carriers": "electrons"}, "method": {"name": "Boltzmann equation at a constant relaxation time, on HSE06's bands with spin–orbit coupling, as our own script fitted them to its levels and r²SCAN's", "program": "The DFT code and BoltzTraP2 26.3.1", "known_error": "In our tests on 16 doped crystals with gaps under 1 eV in r²SCAN, it missed 66 measured coefficients by 20 μV/K in the median, and nine in ten by under 70."}, "notes": ["BoltzTraP2 interpolated the bands from 165 k-points that symmetry leaves distinct, and misses further points near the edges by about 2 meV.", "Each mass is that of one parabolic band with as many electrons and the same conductivity or Seebeck coefficient.", "The values without an axis are for grains of all orientations side by side.", "While one sign of carrier conducts, the coefficient depends on how the relaxation time changes with energy, and not on its length. The second set of values has scattering in proportion to the density of states, which in doped crystals missed measurements by more, nearly always falling short, and sometimes had the wrong sign.", "Doping only moves the Fermi level in the static crystal's bands, which is crude at 10²¹ per cm³. Phonon drag and polarons are left out, and whether the crystal can be so doped or so heated isn't calculated.", "The remaining notes are on the crystal's structure and ground state.", "r²SCAN+rVV10 puts Cu's and Ag's filled d levels too high, so such a compound's gap is typically 0.6 to 1.1 eV too narrow, and can close."], "caution": "Some of these results are doubtful; see the notes after them.", "structure": {"cell": {"a": 5.744, "c": 10.655}, "sites": [["Cu", "2a", 0, 0, 0], ["In", "2b", 0, 0, 0.5], ["Ge", "2c", 0, 0.5, 0.25], ["Se", "8g", 0.2372, 0.232, 0.137]], "relaxed_in": "r²SCAN+rVV10", "starting_structure": "a calculated one from the Materials Project"}, "values": {"net_doping_per_cm3": [1e+18, 1e+19, 1e+20, 1e+21], "seebeck_coefficient_microvolt_per_K": {"300 K": [-275, -109, -41, null], "600 K": [-371, -188, -91, null], "900 K": [-454, -267, -146, null]}, "seebeck_coefficient_with_scattering_by_density_of_states_microvolt_per_K": {"300 K": [-223, -69, 27, null], "600 K": [-308, -126, 12, null], "900 K": [-368, -177, -20, null]}, "seebeck_coefficient_by_axis_microvolt_per_K": {"a": {"300 K": [-275, -109, -42, null], "600 K": [-372, -188, -95, null], "900 K": [-457, -271, -153, null]}, "c": {"300 K": [-275, -108, -37, null], "600 K": [-369, -185, -76, null], "900 K": [-441, -252, -116, null]}}, "conductivity_over_relaxation_time_1e18_per_ohm_m_s": {"300 K": [0.15, 1.4, 9.5, null], "600 K": [0.13, 1.3, 8.5, null], "900 K": [0.11, 1.0, 7.1, null]}, "conductivity_over_relaxation_time_by_axis_1e18_per_ohm_m_s": {"a": {"300 K": [0.17, 1.6, 11, null], "600 K": [0.16, 1.5, 10, null], "900 K": [0.13, 1.2, 8.5, null]}, "c": {"300 K": [0.1, 0.95, 6.2, null], "600 K": [0.091, 0.86, 5.4, null], "900 K": [0.071, 0.67, 4.3, null]}}, "undoped_seebeck_coefficient_microvolt_per_K": {"900 K": -598}, "undoped_seebeck_coefficient_with_scattering_by_density_of_states_microvolt_per_K": {"900 K": -909}, "undoped_seebeck_coefficient_by_axis_microvolt_per_K": {"a": {"900 K": -644}, "c": {"900 K": -452}}, "undoped_conductivity_over_relaxation_time_1e18_per_ohm_m_s": {"900 K": 0.00017}, "undoped_conductivity_over_relaxation_time_by_axis_1e18_per_ohm_m_s": {"a": {"900 K": 0.0002}, "c": {"900 K": 0.00012}}, "undoped_carriers_of_each_sign_per_cm3": {"900 K": 1300000000000000.0}, "fermi_level_above_the_conduction_band_bottom_eV": {"300 K": [-0.01, 0.08, 0.33, null], "600 K": [-0.09, 0.05, 0.29, null], "900 K": [-0.2, -0.01, 0.23, null]}, "conductivity_mass_in_electron_masses": {"300 K": [0.19, 0.2, 0.3, null], "600 K": [0.21, 0.22, 0.33, null], "900 K": [0.26, 0.28, 0.4, null]}, "seebeck_mass_in_electron_masses": {"300 K": [0.18, 0.18, 0.29, null], "600 K": [0.19, 0.2, 0.35, null], "900 K": [0.24, 0.26, 0.42, null]}, "highest_power_factor_over_relaxation_time_1e10_W_per_m_K2_s": {"300 K": 4.4, "600 K": 16, "900 K": 29}, "doping_at_that_power_factor_per_cm3": {"300 K": 6e+20, "600 K": 7e+20, "900 K": 1e+21}, "seebeck_coefficient_at_that_power_factor_microvolt_per_K": {"300 K": -40, "600 K": -73, "900 K": -96}, "with_a_coefficient_of_at_least_100_microvolt_per_K": {"highest_power_factor_over_relaxation_time_1e10_W_per_m_K2_s": {"300 K": 1.7, "600 K": 5.5, "900 K": 28}, "doping_at_that_power_factor_per_cm3": {"300 K": 7e+18, "600 K": 5e+19, "900 K": 8e+20}, "seebeck_coefficient_at_that_power_factor_microvolt_per_K": {"300 K": -134, "600 K": -101, "900 K": -101}}, "gap_of_these_bands_eV": 1.64}, "ground_state": {"method": "r²SCAN+rVV10", "program": "dft", "energy_above_hull_meV_per_atom": 0, "magnetic_order": "none"}, "notes_on_the_results": {"notes": ["The bands are r²SCAN's, corrected by a fit to HSE06's own levels at 36 k-points. Near the edges the fit misses a point that is left out of it by about 4 meV, on average.", "The bands have a gap of 1.64 eV, against a gap of 1.00 eV in r²SCAN with spin–orbit coupling.", "Within 0.3 eV of their bottom, the conduction bands have minima at Γ (one valley).", "The undoped values hang on the gap, and the coefficient above all on the assumption that electrons and holes have the same relaxation time. At 900 K they hold only for a perfect crystal, since a real one's defects can outnumber so few carriers. At 900 K the coefficient can be tens of μV/K off, since the sums count no state over 18 kT from the Fermi level. At 300 and 600 K the gap is too wide for the sums to give them.", "A null Seebeck coefficient at one doping is where the Fermi level would lie over 0.5 eV beyond the gap, which wasn't calculated.", "The highest power factor is sought among the dopings of 10¹⁷ to 10²¹ per cm³ that give the coefficient the carriers' own sign, and leave the Fermi level within 0.5 eV of the gap. At 300, 600 and 900 K it is still rising at one of those limits. At 300, 600 and 900 K its coefficient is under 100 μV/K in size, so the carriers' own conduction of heat would leave a poor thermoelectric."]}, "run_times": {"this_property": ["r²SCAN single point, 2 runs (7 atoms): 8 s (4×4×4 k-mesh) and 12 s (245 k-points) on 4 vCPUs (AMD EPYC).", "r²SCAN single point with band energies, 2 runs (7 atoms, 4×4×4 k-mesh): 7 s (bands at 3 k-points) and 14 s (bands at 62 k-points) on 4 vCPUs (AMD EPYC).", "r²SCAN+SOC single point with band energies, 3 runs (7 atoms, 4×4×4 k-mesh): from 14 s (bands at 39 k-points) to 26 s (bands at 98 k-points) on 16 vCPUs (AMD EPYC), summing to 58 s.", "r²SCAN+SOC single point with band energies, 3 runs (7 atoms, 4×4×4 k-mesh): from 20 s (bands at 6 k-points) to 44 s (bands at 14 k-points) on 4 vCPUs (AMD EPYC), summing to 98 s.", "Gaussian-process model of a hybrid's correction to the bands, 3 runs: 1 to 2 s each on 4 vCPUs (AMD EPYC), summing to 5 s.", "HSE06+SOC single point with band energies, 2 runs (7 atoms, 3×3×3 k-mesh, light settings): 1.8 min (bands at 18 k-points) and 1.9 min (bands at 12 k-points) on 16 vCPUs (AMD EPYC).", "BoltzTraP2, band interpolation and Boltzmann transport (7 atoms, 10 bands, 165 irreducible k-points): 15 s on 4 vCPUs (AMD EPYC).", "BoltzTraP2, band interpolation and search for valleys (7 atoms, 10 bands, 165 irreducible k-points): 12 s on 4 vCPUs (AMD EPYC).", "Together these used 85 vCPU-minutes."]}}